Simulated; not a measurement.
{"formula": "TiCoIr6", "space_group": "P4/mmm", "property": "relaxed structure and formation energy", "method": {"name": "r²SCAN", "program": "dft", "known_error": "On magnetic metals in our tests, it missed measured formation enthalpies by 0.08 eV per atom and volumes by 2% on average. Its competing phases and elements may have used any of our builds. Put on one zero, their energies agreed within 0.13 meV per atom in nine of ten, but about one magnetic run in fifty ended in another state."}, "notes": ["A learned potential took the relaxation's first steps, and DFT finished it. No distortion of lower symmetry was looked for, except any that an order of spins or orbitals brings, so the crystal may be unstable against one.", "The values with spin–orbit coupling rest on a further run, with no atom moved and the spins started along c. All the others leave it out.", "The hull is built from a list of measured and predicted phases of these elements, in the same method. Most of those were relaxed by a learned potential and then loosely by DFT, which in a few left the potential's cell as it was.", "In our tests the cohesive energies of 22 transition metals missed by 0.4 eV per atom on average, and a compound carries its elements' errors in proportion.", "The states at the Fermi level are averaged over about 0.1 eV.", "A label such as Ir1 counts that element's sites, in the structure's order.", "The formation energy is relative to ω-Ti (lower in r²SCAN than its usual form), ferromagnetic fcc Co (lower in r²SCAN than its usual form) and fcc Ir.", "Our list of phases has no other structure of this formula, so none was compared.", "r²SCAN puts the magnetic metals Cr, Fe and Co too low in energy beside many of their compounds, so one that has been made can seem unstable, most of all where that element is among its competing phases. In our tests, the formation energies of CoSb, Co₂P, Zr₂Co, HfCo₂, FeGe, FeSi and Cr₃Si lay about 0.1 to 0.2 eV per atom above measured ones, but those of Pt's alloys with Cr or Fe (CrPt₃, FePt, FePt₃ and Fe₃Pt) lay about as far below.", "r²SCAN can give a metal moments that are too large, or that the real one lacks, and can choose the wrong order."], "structure": {"cell": {"a": 5.401, "c": 3.825}, "sites": [["Ti", "1a", 0, 0, 0], ["Co", "1c", 0.5, 0.5, 0], ["Ir", "2f", 0, 0.5, 0], ["Ir", "4k", 0.2547, 0.2547, 0.5]], "relaxed_in": "r²SCAN", "before_relaxation": {"source": "a calculated one from the Alexandria database", "space_group": "P4/mmm", "cell": {"a": 5.445, "c": 3.839}, "sites": [["Ti", "1a", 0, 0, 0], ["Co", "1c", 0.5, 0.5, 0], ["Ir", "2f", 0, 0.5, 0], ["Ir", "4k", 0.2548, 0.2548, 0.5]]}}, "values": {"formation_energy_eV_per_atom": -0.352, "energy_above_hull_meV_per_atom": 53, "cohesive_energy_eV_per_atom": 6.87, "band_gap_eV": 0.0, "states_at_fermi_level_per_eV_per_atom": 0.76, "unenhanced_sommerfeld_coefficient_mJ_per_K2_per_mol_of_atoms": 1.8, "density_g_per_cm3": 18.75, "volume_Å3_per_atom": 13.95, "magnetic_order": "antiferromagnetic", "kind_of_order_is_decided_in_this_method": true, "net_moment_μB_per_formula_unit": 0.0, "formation_energy_with_spin_orbit_eV_per_atom": -0.353, "band_gap_with_spin_orbit_eV": 0.0, "states_at_fermi_level_with_spin_orbit_per_eV_per_atom": 0.75, "dimensions_of_bonding": 3, "is_polar": false, "nearest_neighbours_Å": {"Ir–Ir": 2.65, "Co–Ir": 2.68, "Ti–Ir": 2.7}, "neighbours": {"Ti": "12 Ir (4 at 2.70 and 8 at 2.73 Å) [cuboctahedron]", "Co": "12 Ir (8 at 2.68 and 4 at 2.70 Å) [cuboctahedron]", "Ir1": "2 Ti at 2.70 Å, 2 Co at 2.70 Å and 8 Ir at 2.70 Å [cuboctahedron]", "Ir2": "8 Ir (2 at 2.65, 4 at 2.70 and 2 at 2.75 Å), 2 Co at 2.68 Å and 2 Ti at 2.73 Å [cuboctahedron]"}, "shortest_distances_of_other_pairs_Å": {"Ti–Co": 3.82, "Ti–Ti": 3.83, "Co–Co": 3.83}, "lowest_mixture_of_other_formulas": [{"formula": "TiIr7", "space_group": "Fm-3m", "share_of_atoms": 0.75, "formation_energy_eV_per_atom": -0.409, "structure_is_from": "Alexandria"}, {"formula": "TiIr3", "space_group": "Pm-3m", "share_of_atoms": 0.125, "formation_energy_eV_per_atom": -0.782, "structure_is_from": "the Materials Project"}, {"formula": "Co", "share_of_atoms": 0.125}], "energy_above_that_mixture_meV_per_atom": 53}, "run_times": {"relaxation_and_ground_state": ["The learned potential PET-OMat, first guess at the structure, which DFT may not use (8 atoms): 12 s on 4 vCPUs (Intel Xeon).", "r²SCAN single point, 8 runs: from 9 s (8 atoms, 72 k-points, spin-polarised) to 80 s (16 atoms, 192 k-points, spin-polarised, light settings) on 4 vCPUs (Intel Xeon), summing to 4.3 min.", "r²SCAN single point, 3 runs (16 atoms, spin-polarised): from 13 s to 31 s (both of those: 192 k-points, light settings) on 16 vCPUs, summing to 66 s.", "r²SCAN relaxation, 4 runs (spin-polarised, 4 steps): from 8 s (8 atoms, 320 k-points) to 45 s (8 atoms, 784 k-points) on 16 vCPUs, summing to 90 s.", "r²SCAN single point with band energies (16 atoms, 8×8×8 k-mesh, bands at 94 k-points, spin-polarised): 23 s on 16 vCPUs (AMD EPYC).", "r²SCAN single point with density of states (16 atoms, 5×5×5 k-mesh, 10×10×10 k-mesh for the density of states, spin-polarised): 17 s on 16 vCPUs (AMD EPYC).", "r²SCAN+SOC single point with density of states (16 atoms, 5×5×5 k-mesh, 10×10×10 k-mesh for the density of states): 41 s on 16 vCPUs (AMD EPYC).", "Together these used 81 vCPU-minutes."]}}